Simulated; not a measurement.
{"series": "In in the voids of amorphous equal alloys of Ru", "what_changes": "the other metal", "about": "These values are gathered from the members' own records, and the series may have further members that aren't given here. A pair of members is compared in the methods that have both. The methods disagree on it if two put it in opposite orders, each by more than any stated margin, and it's otherwise too close to tell if one is within that margin. Signs are counted likewise. A percentage is null where the mean size is within the margin. Agreement between methods doesn't show that they're right.", "quantities": [{"quantity": "the mean solution energy of an extra atom that was put into a void, against its element, in eV", "methods_and_checks": ["Plane-wave PAW DFT, on paths that a learned potential proposed, in cells of 100 to 120 atoms that learned potentials quenched. The other methods are single points on them, and PBEsol's and RPBE's are scaled to their own volumes. This missed its check. In 16 scored cases in glasses of metals alone, the main method's mean barrier was on average 48% from the measured activation energy of diffusion (Hahn et al., 1987; Dörner and Mehrer, 1991; Sharma et al., 1994; Faupel et al., 2003; Rigoni et al., 2024), and too low in all, where our mark was 20%. So these single hops' barriers and rates shouldn't be taken for those of long-range diffusion. Changes between guests in one glass were off by a mean of 0.18 eV, or 65% of their measured size, and 8 of the 8 over 0.3 eV had the right sign. Ag's mean barrier in CuZr was 32% over a doubtful measurement that we had set aside beforehand. No solution energy was checked. Sites differ, so in nitrides and carbides a case's mean solution energy has a standard error of about 0.24 eV (34% of its typical size), and its mean barrier one of 0.23 eV (18%). In other hosts those are 0.16 eV (26%) and 0.18 eV (16%)."], "members": [{"member": "amorphous Ru₅₀Ti₅₀", "note": "In 3 of 6 places it took a host atom's site. Its record has doubts on 1 of 6 places.", "r²SCAN": 0.15, "PBEsol": 0.09, "RPBE": 0.36}, {"member": "amorphous Ru₅₀Zr₅₀", "note": "In 5 of 6 places it took a host atom's site. Its record has doubts on 2 of 6 places.", "r²SCAN": 0.0, "PBEsol": -0.04, "RPBE": 0.16}, {"member": "amorphous Ru₅₀Ta₅₀", "note": "In 4 of 6 places it took a host atom's site. Its record has doubts on 1 of 6 places.", "r²SCAN": 0.8, "PBEsol": 0.86, "RPBE": 0.99}], "agreement": {"margin": 0.05, "all methods": {"on_each_member's_sign": {"agree": 2, "disagree": 0, "too_close_to_tell": 1}, "on_each_pair's_order": {"agree": 3, "disagree": 0}}, "PBEsol against r²SCAN": {"on_each_member's_sign": {"agree": 2, "disagree": 0, "too_close_to_tell": 1}, "on_each_pair's_order": {"agree": 3, "disagree": 0}, "mean_difference": -0.0133, "mean_absolute_difference_as_percent_of_the_mean_size": 16.8, "mean_absolute_difference_in_changes_between_members_as_percent_of_their_mean_size": 15.0}, "RPBE against r²SCAN": {"on_each_member's_sign": {"agree": 2, "disagree": 0, "too_close_to_tell": 1}, "on_each_pair's_order": {"agree": 3, "disagree": 0}, "mean_difference": 0.187, "mean_absolute_difference_as_percent_of_the_mean_size": 58.9, "mean_absolute_difference_in_changes_between_members_as_percent_of_their_mean_size": 6.2}}}, {"quantity": "the mean barrier of the lowest single hop that was found from where it came to rest, in eV", "methods_and_checks": ["Plane-wave PAW DFT, on paths that a learned potential proposed, in cells of 100 to 120 atoms that learned potentials quenched. The other methods are single points on them, and PBEsol's and RPBE's are scaled to their own volumes. This missed its check. In 16 scored cases in glasses of metals alone, the main method's mean barrier was on average 48% from the measured activation energy of diffusion (Hahn et al., 1987; Dörner and Mehrer, 1991; Sharma et al., 1994; Faupel et al., 2003; Rigoni et al., 2024), and too low in all, where our mark was 20%. So these single hops' barriers and rates shouldn't be taken for those of long-range diffusion. Changes between guests in one glass were off by a mean of 0.18 eV, or 65% of their measured size, and 8 of the 8 over 0.3 eV had the right sign. Ag's mean barrier in CuZr was 32% over a doubtful measurement that we had set aside beforehand. No solution energy was checked. Sites differ, so in nitrides and carbides a case's mean solution energy has a standard error of about 0.24 eV (34% of its typical size), and its mean barrier one of 0.23 eV (18%). In other hosts those are 0.16 eV (26%) and 0.18 eV (16%)."], "members": [{"member": "amorphous Ru₅₀Ti₅₀", "note": "In 3 of 6 places it took a host atom's site. Its record has doubts on 1 of 6 places.", "r²SCAN": 1.12, "PBEsol": 1.14, "RPBE": 1.02}, {"member": "amorphous Ru₅₀Zr₅₀", "note": "In 5 of 6 places it took a host atom's site. Its record has doubts on 2 of 6 places.", "PBEsol": 1.75, "RPBE": 1.56}, {"member": "amorphous Ru₅₀Ta₅₀", "note": "In 4 of 6 places it took a host atom's site. Its record has doubts on 1 of 6 places.", "r²SCAN": 1.75, "PBEsol": 1.74, "RPBE": 1.61}]}, {"quantity": "the mean energy at that hop's top, against the guest's element, in eV", "methods_and_checks": ["Plane-wave PAW DFT, on paths that a learned potential proposed, in cells of 100 to 120 atoms that learned potentials quenched. The other methods are single points on them, and PBEsol's and RPBE's are scaled to their own volumes. This missed its check. In 16 scored cases in glasses of metals alone, the main method's mean barrier was on average 48% from the measured activation energy of diffusion (Hahn et al., 1987; Dörner and Mehrer, 1991; Sharma et al., 1994; Faupel et al., 2003; Rigoni et al., 2024), and too low in all, where our mark was 20%. So these single hops' barriers and rates shouldn't be taken for those of long-range diffusion. Changes between guests in one glass were off by a mean of 0.18 eV, or 65% of their measured size, and 8 of the 8 over 0.3 eV had the right sign. Ag's mean barrier in CuZr was 32% over a doubtful measurement that we had set aside beforehand. No solution energy was checked. Sites differ, so in nitrides and carbides a case's mean solution energy has a standard error of about 0.24 eV (34% of its typical size), and its mean barrier one of 0.23 eV (18%). In other hosts those are 0.16 eV (26%) and 0.18 eV (16%)."], "members": [{"member": "amorphous Ru₅₀Ti₅₀", "note": "In 3 of 6 places it took a host atom's site. Its record has doubts on 1 of 6 places.", "r²SCAN": 1.28, "PBEsol": 1.22, "RPBE": 1.37}, {"member": "amorphous Ru₅₀Zr₅₀", "note": "In 5 of 6 places it took a host atom's site. Its record has doubts on 2 of 6 places.", "PBEsol": 1.71, "RPBE": 1.72}, {"member": "amorphous Ru₅₀Ta₅₀", "note": "In 4 of 6 places it took a host atom's site. Its record has doubts on 1 of 6 places.", "r²SCAN": 2.55, "PBEsol": 2.6, "RPBE": 2.6}]}]}